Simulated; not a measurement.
{"formula": "FeSc2SnO6", "space_group": "P1", "property": "relaxed structure and formation energy", "method": {"name": "r²SCAN+U (U = 2.5 eV on Fe)", "program": "dft", "known_error": "On oxides and halides with a U in our tests, it missed measured formation enthalpies by 0.03 eV per atom and volumes by 1% on average. Its competing phases and elements may have used any of our builds. Put on one zero, their energies agreed within 0.13 meV per atom in nine of ten, but about one magnetic run in fifty ended in another state."}, "notes": ["A learned potential took the relaxation's first steps, and DFT finished it. No distortion of lower symmetry was looked for, except any that an order of spins or orbitals brings, so the crystal may be unstable against one.", "The values with spin–orbit coupling rest on a further run, with no atom moved and the spins started along c. All the others leave it out.", "The hull is built from a list of measured and predicted phases of these elements, in the same method. Most of those were relaxed by a learned potential and then loosely by DFT, which in a few left the potential's cell as it was.", "The energies of the metals with a U, and of O₂, F₂ and Cl₂, each have a shift that is fitted to measured formation enthalpies.", "A label such as Sc1 counts that element's sites, in the structure's order.", "Our list of phases has no other structure of this formula, so none was compared.", "Its gap is called direct or indirect in the zone of the magnetic cell, which is twice as large as the crystal's primitive cell and folds its bands.", "In our tests on oxides, the gap in r²SCAN with a U missed measured ones by 0.5 eV on average, and was about as often too wide as too narrow.", "r²SCAN+U can choose the wrong magnetic order, or give one to a crystal that really has none."], "caution": "Some of these results are doubtful; see the notes after them.", "structure": {"cell": {"a": 5.304, "b": 5.328, "c": 5.647, "alpha": 117.23, "beta": 90.97, "gamma": 119.58}, "sites": [["Fe", "1a", 0, 0, 0], ["Sc", "1a", 0.2157, 0.4295, 0.6376], ["Sc", "1a", 0.7182, 0.4359, 0.1409], ["Sn", "1a", 0.5092, 0.0151, 0.5178], ["O", "1a", 0.1214, 0.5377, 0.3304], ["O", "1a", 0.322, 0.2213, 0.817], ["O", "1a", 0.4091, 0.2099, 0.3197], ["O", "1a", 0.6083, 0.9163, 0.8233], ["O", "1a", 0.8006, 0.9155, 0.331], ["O", "1a", 0.9067, 0.5001, 0.8161]], "relaxed_in": "r²SCAN+U (U = 2.5 eV on Fe)", "before_relaxation": {"source": "a calculated one from the Alexandria database", "space_group": "P1", "cell": {"a": 5.36, "b": 5.379, "c": 5.712, "alpha": 117.26, "beta": 90.83, "gamma": 119.64}, "sites": [["Fe", "1a", 0, 0, 0], ["Sc", "1a", 0.2147, 0.4286, 0.6374], ["Sc", "1a", 0.7169, 0.4333, 0.1385], ["Sn", "1a", 0.5076, 0.0127, 0.5154], ["O", "1a", 0.1174, 0.5335, 0.3283], ["O", "1a", 0.3212, 0.2222, 0.8169], ["O", "1a", 0.4092, 0.2107, 0.3187], ["O", "1a", 0.6043, 0.9134, 0.8217], ["O", "1a", 0.8009, 0.9131, 0.3287], ["O", "1a", 0.907, 0.4993, 0.8156]]}}, "values": {"formation_energy_eV_per_atom": -2.808, "energy_above_hull_meV_per_atom": 44, "band_gap_eV": 2.19, "gap_is_direct": true, "least_direct_gap_eV": 2.19, "density_g_per_cm3": 5.11, "volume_Å3_per_atom": 11.72, "magnetic_order": "antiferromagnetic", "kind_of_order_is_decided_in_this_method": true, "net_moment_μB_per_formula_unit": 0.0, "formation_energy_with_spin_orbit_eV_per_atom": -2.806, "band_gap_with_spin_orbit_eV": 2.19, "dimensions_of_bonding": 3, "is_polar": true, "nearest_neighbours_Å": {"Fe–O": 2.03, "Sn–O": 2.03, "Sc–O": 2.04}, "neighbours": {"Fe": "6 O at 2.03 to 2.31 Å [FeO₆ octahedron, uneven bonds, angles 77 to 105°]", "Sc1 and Sc2": "6 O at 2.04 to 2.25 Å [ScO₆ octahedron, angles 76 to 104°]", "Sn": "6 O at 2.03 to 2.15 Å [SnO₆ octahedron, angles 79 to 102°]", "O1, O2, O3, O5 and O6": "1 Sn at 2.03 to 2.12 Å, 2 Sc at 2.04 to 2.23 Å and 1 Fe at 2.14 to 2.31 Å", "O4": "1 Fe at 2.03 Å, 2 Sc at 2.07 and 2.25 Å and 1 Sn at 2.15 Å"}, "shortest_distances_of_other_pairs_Å": {"Sc–Sn": 2.97, "Fe–Sc": 3.04, "Fe–Sn": 3.79, "Sc–Sc": 3.84}, "lowest_mixture_of_other_formulas": [{"formula": "Sc2O3", "space_group": "Ia-3", "share_of_atoms": 0.5, "formation_energy_eV_per_atom": -3.946, "structure_is_from": "the Materials Project"}, {"formula": "SnO2", "space_group": "P4_2/mnm", "share_of_atoms": 0.3, "formation_energy_eV_per_atom": -1.968, "structure_is_from": "the Materials Project"}, {"formula": "Fe3O4", "space_group": "Imma", "share_of_atoms": 0.175, "formation_energy_eV_per_atom": -1.65, "structure_is_from": "the Materials Project"}, {"formula": "Fe", "share_of_atoms": 0.025}], "energy_above_that_mixture_meV_per_atom": 44}, "notes_on_the_results": {"notes": ["The lowest orders that were compared lie within 1 meV per magnetic atom of each other, so in this method the crystal would order only below about 10 K, if at all, unless other pairs of spins couple more strongly.", "Through its 6 O, Fe shares a face with 1 Sc, edges with 3 Sc, and corners with 3 Sc and 6 Sn. Through its 6 O, Sc1 shares a face with 1 Fe, edges with 3 Sn, and corners with 3 Fe and 6 Sc (Sc–O–Sc 129 to 135°). Through its 6 O, Sc2 shares a face with 1 Sn, edges with 3 Fe, and corners with 6 Sc (Sc–O–Sc 129 to 135°) and 3 Sn. Through its 6 O, Sn shares a face with 1 Sc, edges with 3 Sc, and corners with 6 Fe and 3 Sc.", "The formation energy is relative to Fe's fitted energy, hcp Sc (ferromagnetic in r²SCAN, unlike the real metal; the moments lower that metal by about 40 meV per Sc atom), grey Sn and O₂'s fitted energy.", "The lowest calculated mixture of competing phases rests on the fitted energy of Fe, with which that metal's compounds are usually off by 0.1 eV for each of its atoms, and seldom by over 0.3. Alloys and other metal-rich compounds of Fe are left out in r²SCAN+U, and one of them might lower the mixture.", "Occupations of the d shells' natural orbitals, out of 1 for each spin, with U = 2.5 eV on Fe: Fe, majority 1.00 × 2, 0.99 × 3 and minority 0.98, 0.12, 0.08, 0.04, 0.03.", "The electrons with a U may settle in several states, and this is the lowest that a search found in this cell."]}, "run_times": {"relaxation_and_ground_state": ["The learned potential PET-OMat, first guess at the structure, which DFT may not use (10 atoms): 8 s on 4 vCPUs (Intel Xeon).", "r²SCAN+U single point, 10 runs: from 10 s (10 atoms, 100 k-points, light settings) to 60 s (10 atoms, 100 k-points, spin-polarised) on 4 vCPUs (AMD EPYC), summing to 4.2 min.", "r²SCAN+U single point, 7 runs (20 atoms, 40 k-points, spin-polarised, light settings): 13 to 22 s each on 16 vCPUs (AMD EPYC), summing to 2.0 min.", "r²SCAN+U search for the lowest filling of the orbitals, 2 runs (spin-polarised, light settings): 25 s (20 atoms, 12 k-points) and 37 s (10 atoms, 3×3×3 k-mesh) on 4 vCPUs (AMD EPYC).", "r²SCAN+U relaxation, 4 runs (spin-polarised): from 29 s (10 atoms, 100 k-points, 7 steps) to 95 s (20 atoms, 196 k-points, 2 steps) on 16 vCPUs (AMD EPYC), summing to 3.7 min.", "r²SCAN+U single point with band energies, 3 runs (20 atoms, spin-polarised): from 15 s (32 k-points, bands at 12 k-points) to 71 s (196 k-points, bands at 154 k-points) on 16 vCPUs (AMD EPYC), summing to 2.4 min.", "r²SCAN+U+SOC single point with band energies (20 atoms, 32 k-points, bands at 12 k-points): 3.3 min on 16 vCPUs (AMD EPYC).", "Together these used 3.4 vCPU-hours."]}}